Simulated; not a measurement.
{"formula": "LaIn5", "space_group": "Immm", "property": "orbital make-up of the electronic states", "method": {"name": "r²SCAN, with Löwdin's projections of the states", "program": "our DFT code", "known_error": "In our tests on 61 crystals, our DFT code and VASP agreed within 0.05 eV on a centre and 1 point on a share nine times in ten, but another choice of orbitals often changes a share by 10 to 60% of itself, and typically moves a centre by 0.1 eV, or by 0.3 for an early metal's d and 0.7 for a metal's p."}, "notes": ["Our DFT code projects the states on free atoms' orbitals, made orthogonal by Löwdin's method, and our own script averages over energy, so counts and shares are approximate.", "A shell's centre is the mean energy of the middle 80% of its filled states, over all its element's atoms, and its marks are the means around their 10% and 90% points. Its count includes its share of the bonds, so a formally empty shell has one too.", "Energies are from the Fermi level, and states are counted down to −12 eV, or −17 for La 5d, In 5s and In 5p. A shell may have gaps between its marks, so its centre is a mean and needn't be a level. Weight in a distant band can pull a mark far out, and the centre too.", "Densities of states are of both spins, and are converged to about 5%, except beside narrow peaks and in dips. Those at the Fermi level are averaged over about 0.1 eV, so beside a steep edge they take in its tail.", "The rest of the states lies in shells that aren't named, such as most elements' outer s, or in no orbital, as between the atoms. Most metals' empty p shells aren't projected on, so their neighbours' counts and shares take in part of that weight.", "The d shell of La is wide enough to take in part of the neighbours' states, so its weight in the filled states and at the Fermi level can be too high.", "The f shell of La is empty in the free atom, so its count is mixed in from other states, and its weight in the filled states and at the Fermi level depends much on the projection.", "These states are calculated without spin–orbit coupling, which would split In 5p."], "structure": {"cell": {"a": 5.023, "b": 6.678, "c": 9.562}, "sites": [["La", "2a", 0, 0, 0], ["In", "2d", 0.5, 0, 0.5], ["In", "8l", 0, 0.2436, 0.3337]], "relaxed_in": "r²SCAN", "starting_structure": "a calculated one from the Alexandria database"}, "values": {"filled_shells": {"La 5d": {"electrons_per_atom": 2.4, "centre_eV": -2.29, "lower_mark_eV": -6.0, "upper_mark_eV": -0.4}, "La 4f": {"electrons_per_atom": 0.2, "centre_eV": -1.24, "lower_mark_eV": -3.8, "upper_mark_eV": -0.1}, "In 5s": {"electrons_per_atom": 1.2, "centre_eV": -5.19, "lower_mark_eV": -8.2, "upper_mark_eV": -1.7}, "In 5p": {"electrons_per_atom": 1.8, "centre_eV": -3.01, "lower_mark_eV": -7.1, "upper_mark_eV": -0.6}}, "states_at_the_fermi_level_per_eV_per_atom": 0.44, "mean_states_per_eV_per_atom_in_ranges_from_the_fermi_level": {"−1.5 to 0 eV": 0.5, "−0.3 to 0 eV": 0.41, "0 to 0.3 eV": 0.42, "0 to 1.5 eV": 0.62}, "shares_at_the_fermi_level_percent": {"In 5p": 54, "La 5d": 22, "In 5s": 16, "La 4f": 5, "the rest": 3}, "states_at_the_fermi_level_per_eV_per_atom_of_its_element": {"La 5d": 0.57, "La 4f": 0.14, "In 5s": 0.086, "In 5p": 0.28}}, "ground_state": {"method": "r²SCAN", "program": "our DFT code", "energy_above_hull_meV_per_atom": 18, "magnetic_order": "none"}, "notes_on_the_results": {"notes": ["Within 1.5 eV of the Fermi level the density of states, per eV and atom and averaged over about 0.1 eV, is highest (0.87) at the upper end of that range. Within 1.5 eV of the Fermi level it is lowest (0.37) at −0.35 eV."]}, "run_times": {"this_property": ["Our DFT code, r²SCAN single point with density of states (6 atoms, 9×9×9 k-mesh, 16×16×16 k-mesh for the density of states): 29 s on 16 vCPUs (AMD EPYC)."]}}